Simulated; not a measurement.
{"formula": "Y3RhPd2Sn3", "space_group": "P-62m", "property": "relaxed structure and formation energy", "method": {"name": "r²SCAN", "program": "dft", "known_error": "On alloys and other crystals with few anions or none in our tests, it missed measured formation enthalpies by 0.05 eV per atom and volumes by 1.5% on average. Its competing phases and elements may have used any of our builds. Put on one zero, their energies agreed within 0.13 meV per atom in nine of ten, but about one magnetic run in fifty ended in another state."}, "notes": ["A learned potential took the relaxation's first steps, and DFT finished it. No distortion of lower symmetry was looked for, except any that an order of spins or orbitals brings, so the crystal may be unstable against one.", "The values with spin–orbit coupling rest on a further run, with no atom moved. All the others leave it out.", "The hull is built from a list of measured and predicted phases of these elements, in the same method. Most of those were relaxed by a learned potential and then loosely by DFT, which in a few left the potential's cell as it was.", "In our tests the cohesive energies of 22 transition metals missed by 0.4 eV per atom on average, and a compound carries its elements' errors in proportion.", "The states at the Fermi level are averaged over about 0.1 eV.", "Our list of phases has no other structure of this formula, so none was compared.", "r²SCAN puts grey tin, the reference for Sn, about 0.1 eV per atom too far below white tin, the metal (against the real difference in Mehl et al., arXiv:2010.07168). So a metal's formation energy can be about 0.1 eV too high for each Sn atom, as our fit to measured intermetallics also finds, with a wide scatter. That changes its energy above the hull only where elemental Sn is a competing phase."], "structure": {"cell": {"a": 7.63, "c": 3.819}, "sites": [["Y", "3f", 0.4016, 0, 0], ["Rh", "1a", 0, 0, 0], ["Pd", "2d", "1/3", "2/3", 0.5], ["Sn", "3g", 0.7407, 0, 0.5]], "relaxed_in": "r²SCAN", "before_relaxation": {"source": "a calculated one from the Open Quantum Materials Database", "space_group": "P-62m", "cell": {"a": 7.632, "c": 3.863}, "sites": [["Y", "3f", 0.4032, 0, 0], ["Rh", "1a", 0, 0, 0], ["Pd", "2d", "1/3", "2/3", 0.5], ["Sn", "3g", 0.7418, 0, 0.5]]}}, "values": {"formation_energy_eV_per_atom": -0.997, "energy_above_hull_meV_per_atom": 0, "cohesive_energy_eV_per_atom": 4.97, "band_gap_eV": 0.0, "states_at_fermi_level_per_eV_per_atom": 0.38, "unenhanced_sommerfeld_coefficient_mJ_per_K2_per_mol_of_atoms": 0.9, "density_g_per_cm3": 8.09, "volume_Å3_per_atom": 21.4, "magnetic_order": "none", "formation_energy_with_spin_orbit_eV_per_atom": -0.995, "band_gap_with_spin_orbit_eV": 0.0, "states_at_fermi_level_with_spin_orbit_per_eV_per_atom": 0.38, "dimensions_of_bonding": 3, "is_polar": false, "nearest_neighbours_Å": {"Rh–Sn": 2.75, "Pd–Sn": 2.87, "Y–Pd": 3.01}, "neighbours": {"Y": "4 Pd at 3.01 Å, 1 Rh at 3.06 Å and 6 Sn (2 at 3.22 and 4 at 3.30 Å)", "Rh": "6 Sn at 2.75 Å and 3 Y at 3.06 Å", "Pd": "3 Sn at 2.87 Å and 6 Y at 3.01 Å", "Sn": "2 Rh at 2.75 Å, 2 Pd at 2.87 Å and 6 Y (2 at 3.22 and 4 at 3.30 Å)"}, "shortest_distances_of_other_pairs_Å": {"Sn–Sn": 3.43, "Y–Y": 3.82, "Rh–Rh": 3.82, "Pd–Pd": 3.82}, "lowest_mixture_of_other_formulas": [{"formula": "YPdSn", "space_group": "Pnma", "share_of_atoms": 0.667, "formation_energy_eV_per_atom": -0.989, "structure_is_from": "the Materials Project"}, {"formula": "YRhSn", "space_group": "P-62m", "share_of_atoms": 0.333, "formation_energy_eV_per_atom": -0.951, "structure_is_from": "the Materials Project"}], "energy_above_that_mixture_meV_per_atom": -21}, "notes_on_the_results": {"notes": ["The formation energy is relative to hcp Y (ferromagnetic in r²SCAN, unlike the real metal; the moments lower that metal by about 40 meV per Y atom), fcc Rh, fcc Pd (ferromagnetic in r²SCAN, unlike the real metal; the moments lower that metal by about 10 meV per Pd atom) and grey Sn.", "The relaxed crystal is itself among the listed phases, one from OQMD.", "No lower state came from starting with parallel or opposed spins."]}, "run_times": {"relaxation_and_ground_state": ["The learned potential PET-MAD, first guess at the structure, which DFT may not use (9 atoms): 11 s on 4 vCPUs (Intel Xeon).", "r²SCAN single point, 11 runs: from 10 s (9 atoms, 225 k-points, light settings) to 38 s (18 atoms, 5×5×5 k-mesh, spin-polarised, light settings) on 4 vCPUs (AMD EPYC), summing to 3.7 min.", "r²SCAN single point, 3 runs (18 atoms, spin-polarised, light settings): from 25 s (5×5×5 k-mesh) to 33 s (180 k-points) on 16 vCPUs (AMD EPYC), summing to 89 s.", "r²SCAN relaxation (9 atoms, 250 k-points, 7 steps): 32 s on 4 vCPUs (AMD EPYC).", "r²SCAN relaxation (9 atoms, 637 k-points, 8 steps): 24 s on 16 vCPUs (AMD EPYC).", "r²SCAN single point with band energies (9 atoms, 250 k-points, bands at 128 k-points): 13 s on 16 vCPUs (AMD EPYC).", "r²SCAN single point with density of states (9 atoms, 128 k-points, 1,024-point k-mesh for the density of states): 20 s on 4 vCPUs (AMD EPYC).", "r²SCAN+SOC single point with density of states (9 atoms, 128 k-points, 1,024-point k-mesh for the density of states): 30 s on 16 vCPUs (AMD EPYC).", "Together these used 60 vCPU-minutes."]}}